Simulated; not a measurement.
{"material": "amorphous Si₄₉H₂₀N₁₈C₁₃ at 1.963 g/cm³", "family": "covalent amorphous films", "design": {"base": "Si", "second": "H", "second_percent": 20, "third": "N", "third_percent": 18, "fourth": "C", "fourth_percent": 13, "packing": 79}, "nominal_atomic_percent": {"C": 13.0, "H": 20.0, "N": 18.0, "Si": 49.0}, "method": "One cell of this glass, which learned potentials quenched from the melt and DFT then relaxed. One cell's values scatter about the glass's. Springs hindered gas molecules from forming while it was hot, and where there is Si they also hinder any O from bonding to C or H. The density is an input. So fast a quench leaves far more dangling bonds than a real film has, and the composition may really crystallise or unmix. VASP then calculated the cells in r²SCAN+rVV10 at one k-point, without spin. A cell counts as relaxed if no force is over 0.15 eV/Å. A learned potential proposes how the ions follow a strain or a field, and directions in which it slides are pinned. That can leave one cell's modulus a fifth too high. The moduli are Voigt's averages, an upper bound. Neighbours are counted within 0.4 Å of the sum of their covalent radii but not across four-membered rings, and their means are over the atoms other than hydrogen. The mean bond length averages each kind of bond's median, and leaves out bonds to hydrogen. The formation energy is from the elements' crystals and molecules, whose runs had their own cutoff and k-meshes, with no correction. The electrons' responses are plain r²SCAN's. The spectrum is of independent electrons on a finer mesh, with the empty bands raised by HSE06's shift. The index is at 633 nm, from ε∞ in a finite field, with that spectrum's dispersion. A defect's absorption can pull a cell's index below √ε∞.", "check_against_measurements": {"summary": "Against measurements on deposited films, at their measured densities, this method's mean error, and its root-mean-square error in a change, were: Young's modulus 15% high and 31% (9 cases, and 4 with no value); index 31% high and 76% (10 cases, and 7 with no value); dielectric constant κ 4% low and 23% (13 cases, and 1 with no value). Over amorphous materials of all sorts, they were 1% high and 2% for 50 bond lengths, and 1% high and 13% for 53 coordination numbers. The index did no better than predicting no change. No formation energy or thermal conductivity was compared.", "properties": {"Young's modulus": {"bar": "missed, with an error in a change of 31%, against a bar of 22% and 143% for predicting no change", "least_change_taken_as_resolved": "37%"}, "dielectric constant κ": {"bar": "missed, with an error in a change of 23%, against a bar of 15% and 40% for predicting no change", "least_change_taken_as_resolved": "27%"}, "mean bond length": {"bar": "missed, with an error in a change of 2.7% among films, against a bar of 2% and 22% for predicting no change", "least_change_taken_as_resolved": "4%"}, "mean coordination number": {"bar": "missed, with an error in a change of 13% (15% among films), against a bar of 10% and 69% for predicting no change", "least_change_taken_as_resolved": "17%"}}, "failed": {"refractive index": "an error in a change of 76%, against a bar of 3.5% and 18% for predicting no change"}}, "atoms_in_the_cell": {"C": 15, "H": 23, "N": 21, "Si": 56}, "density_g_per_cm3": 1.963, "youngs_modulus_gpa": 95.421, "mean_coordination": 3.685, "mean_bond_length_angstrom": 1.968, "formation_energy_ev_per_atom": -0.159, "pressure_gpa": -3.462, "bulk_modulus_gpa": 52.318, "shear_modulus_gpa": 39.891, "failures": [], "structure_from_the_learned_potential": {"cubic_cell_side_angstrom": 12.054, "positions_angstrom": {"C": [[2.747, 11.897, 8.466], [0.579, 11.066, 11.001], [1.298, 11.677, 5.709], [10.392, 11.98, 5.594], [4.378, 11.51, 5.843], [4.342, 8.507, 3.251], [9.479, 1.915, 7.484], [7.257, 6.917, 6.99], [1.795, 9.501, 1.315], [6.454, 6.128, 2.057], [7.424, 9.769, 7.972], [7.43, 8.778, 2.968], [7.732, 5.107, 11.509], [7.23, 1.389, 1.608], [11.782, 11.366, 2.869]], "H": [[10.42, 4.807, 0.232], [11.887, 5.256, 8.634], [10.497, 8.941, 7.454], [10.717, 9.756, 9.421], [9.181, 7.228, 10.48], [0.304, 1.746, 11.212], [4.044, 8.069, 0.577], [2.103, 2.136, 3.103], [7.175, 8.065, 0.322], [3.758, 5.972, 2.532], [9.404, 2.27, 8.52], [4.702, 3.366, 5.559], [1.881, 9.271, 8.427], [5.2, 1.546, 4.459], [2.432, 3.722, 9.077], [7.261, 10.779, 1.185], [11.982, 1.976, 1.872], [1.076, 8.349, 10.924], [3.698, 1.892, 6.929], [5.323, 0.637, 8.105], [5.062, 6.117, 11.663], [8.449, 10.483, 11.359], [3.417, 4.026, 3.682]], "N": [[8.907, 9.134, 5.425], [7.308, 0.634, 5.604], [8.488, 11.361, 3.455], [2.607, 3.265, 0.777], [4.495, 9.569, 8.071], [5.536, 3.652, 0.382], [2.874, 11.533, 3.162], [4.378, 1.417, 1.904], [7.898, 5.295, 4.476], [1.816, 0.557, 1.036], [3.176, 9.857, 10.621], [4.417, 10.651, 0.963], [11.779, 9.367, 5.151], [5.776, 11.35, 3.33], [5.982, 3.541, 3.188], [5.933, 10.455, 10.441], [9.238, 6.86, 1.393], [11.737, 11.91, 8.237], [8.588, 3.996, 1.976], [5.202, 5.792, 4.663], [6.091, 9.237, 5.501]], "Si": [[7.299, 4.695, 2.971], [0.771, 8.085, 4.479], [6.122, 5.445, 0.402], [6.319, 6.938, 8.785], [5.987, 9.384, 8.995], [6.824, 3.505, 10.976], [5.956, 9.315, 3.76], [11.246, 6.48, 5.476], [7.503, 11.345, 10.603], [4.744, 4.121, 4.302], [6.637, 5.662, 5.695], [3.65, 9.12, 1.544], [2.809, 11.131, 4.854], [3.07, 8.765, 4.78], [9.379, 5.048, 5.297], [2.664, 1.92, 1.762], [10.458, 8.624, 6.003], [8.909, 2.256, 1.597], [6.923, 3.828, 7.216], [10.34, 3.201, 6.435], [8.826, 9.599, 3.713], [4.929, 6.663, 3.135], [4.436, 10.907, 11.252], [10.577, 7.95, 0.769], [7.255, 11.702, 2.313], [10.977, 1.134, 2.547], [8.788, 0.353, 4.755], [3.209, 0.765, 10.118], [11.83, 11.089, 4.838], [0.533, 8.217, 2.1], [10.994, 5.228, 7.435], [1.485, 11.254, 2.082], [10.195, 0.177, 7.41], [7.744, 1.413, 11.742], [5.747, 2.464, 1.853], [8.156, 11.366, 8.366], [10.637, 1.713, 4.737], [8.137, 6.247, 10.053], [1.6, 9.622, 11.472], [7.628, 7.575, 1.677], [5.664, 4.402, 9.053], [4.062, 0.505, 7.326], [1.221, 11.914, 7.431], [4.349, 11.779, 2.282], [7.615, 1.457, 7.19], [5.74, 0.257, 4.896], [7.513, 8.781, 6.451], [8.573, 5.609, 7.744], [3.816, 3.588, 11.822], [10.768, 9.759, 2.408], [1.275, 0.642, 11.442], [11.622, 10.894, 9.635], [9.106, 5.208, 0.772], [3.72, 3.153, 9.573], [4.622, 9.694, 6.334], [3.052, 10.06, 8.892]]}}, "structure_relaxed_by_dft": {"cubic_cell_side_angstrom": 12.054, "positions_angstrom": {"C": [[2.748, 11.917, 8.474], [0.576, 11.1, 11.01], [1.294, 11.709, 5.718], [10.372, 11.984, 5.586], [4.376, 11.497, 5.847], [4.325, 8.504, 3.258], [9.468, 1.954, 7.47], [7.267, 6.915, 7.008], [1.8, 9.508, 1.312], [6.447, 6.121, 2.054], [7.405, 9.787, 7.971], [7.433, 8.77, 2.965], [7.739, 5.098, 11.507], [7.233, 1.366, 1.63], [11.77, 11.369, 2.862]], "H": [[10.424, 4.774, 0.229], [12.05, 5.217, 8.605], [10.499, 9.103, 7.493], [10.69, 9.782, 9.461], [9.278, 7.145, 10.466], [0.339, 1.789, 11.19], [4.054, 8.062, 0.575], [2.103, 2.146, 3.14], [7.18, 8.045, 0.304], [3.763, 5.95, 2.51], [9.366, 2.314, 8.509], [4.742, 3.341, 5.583], [1.843, 9.295, 8.402], [5.151, 1.525, 4.451], [2.396, 3.662, 9.124], [7.226, 10.748, 1.159], [11.985, 2.008, 1.826], [1.052, 8.377, 10.921], [3.709, 1.905, 6.931], [5.334, 0.616, 8.103], [5.047, 6.1, 11.654], [8.473, 10.457, 11.348], [3.411, 4.004, 3.694]], "N": [[8.906, 9.139, 5.439], [7.296, 0.636, 5.564], [8.499, 11.338, 3.434], [2.62, 3.27, 0.8], [4.48, 9.564, 8.082], [5.532, 3.637, 0.386], [2.869, 11.527, 3.162], [4.373, 1.409, 1.907], [7.883, 5.306, 4.482], [1.814, 0.567, 1.042], [3.167, 9.876, 10.617], [4.404, 10.667, 0.953], [11.779, 9.386, 5.134], [5.761, 11.323, 3.328], [5.98, 3.537, 3.189], [5.938, 10.455, 10.445], [9.225, 6.847, 1.385], [11.715, 11.921, 8.245], [8.577, 3.983, 1.977], [5.186, 5.77, 4.669], [6.088, 9.228, 5.496]], "Si": [[7.297, 4.692, 2.979], [0.761, 8.094, 4.443], [6.119, 5.445, 0.396], [6.346, 6.926, 8.786], [5.982, 9.377, 8.999], [6.832, 3.483, 11.001], [5.953, 9.293, 3.758], [11.231, 6.56, 5.586], [7.52, 11.335, 10.609], [4.745, 4.096, 4.316], [6.632, 5.677, 5.696], [3.648, 9.114, 1.542], [2.793, 11.13, 4.858], [3.053, 8.754, 4.783], [9.399, 5.098, 5.28], [2.654, 1.923, 1.79], [10.471, 8.696, 6.062], [8.909, 2.231, 1.647], [6.931, 3.826, 7.209], [10.296, 3.235, 6.375], [8.836, 9.574, 3.726], [4.922, 6.648, 3.132], [4.442, 10.899, 11.251], [10.49, 7.989, 0.716], [7.245, 11.653, 2.307], [11.026, 1.15, 2.554], [8.789, 0.367, 4.717], [3.246, 0.773, 10.13], [11.823, 11.115, 4.849], [0.547, 8.181, 2.076], [11.09, 5.173, 7.46], [1.48, 11.25, 2.072], [10.173, 0.209, 7.404], [7.752, 1.403, 11.761], [5.753, 2.442, 1.873], [8.116, 11.403, 8.351], [10.641, 1.716, 4.734], [8.172, 6.216, 10.033], [1.593, 9.64, 11.479], [7.617, 7.566, 1.673], [5.671, 4.39, 9.051], [4.069, 0.513, 7.32], [1.21, 11.961, 7.442], [4.337, 11.776, 2.285], [7.604, 1.461, 7.152], [5.725, 0.246, 4.882], [7.508, 8.788, 6.458], [8.65, 5.583, 7.67], [3.824, 3.56, 11.841], [10.805, 9.719, 2.445], [1.299, 0.678, 11.439], [11.608, 10.919, 9.649], [9.111, 5.193, 0.772], [3.725, 3.158, 9.581], [4.625, 9.682, 6.338], [3.028, 10.063, 8.886]]}}, "run_times": ["melt and quenches on learned NEPs in LAMMPS, and an anneal on PET-MAD-S 1.6, 6 runs (115 to 116 atoms): 4,613 to 6,545 s each on 4 vCPUs (AMD EPYC).", "r²SCAN+rVV10 relaxation in VASP, 6 runs (115 to 116 atoms): 504 to 2,557 s each on 16 vCPUs (AMD EPYC, Intel Xeon).", "r²SCAN response to a field in VASP, 2 runs (116 atoms): 2,012 to 2,351 s each on 16 vCPUs (AMD EPYC).", "r²SCAN response to a field in VASP (again, by damped steps, as the Born charges had missed their sum rule), 2 runs (116 atoms): 5,787 to 8,835 s each on 16 vCPUs (AMD EPYC).", "r²SCAN+rVV10 force constants in VASP, 2 runs (116 atoms): 823 to 1,240 s each on 16 vCPUs (AMD EPYC, Intel Xeon).", "r²SCAN+rVV10 elastic constants in VASP, 6 runs (115 to 116 atoms): 919 to 1,799 s each on 16 vCPUs (AMD EPYC, Intel Xeon).", "HSE06 levels in VASP, 4 runs (115 to 116 atoms): 157 to 860 s each on 16 vCPUs (AMD EPYC).", "r²SCAN optical spectrum in VASP, 4 runs (115 to 116 atoms): 518 to 929 s each on 16 vCPUs (AMD EPYC, Intel Xeon).", "r²SCAN response to a field in VASP, with no result, 2 runs: 70 to 203 s each on 16 vCPUs (AMD EPYC, Intel Xeon)."]}